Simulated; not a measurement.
{"conductor": "Ir (fcc)", "boundary": "Σ3 (112)[1-10] symmetric tilt boundary", "disorientation_deg": 60.0, "guest": "H", "series": ["The resistance that guests add to the Σ3 (112)[1-10] symmetric tilt boundary of Ir (fcc)", "The resistance that H adds to conductors' grain boundaries"], "method": "Landauer transmission at zero bias between two semi-infinite perfect crystals, from plane-wave PAW DFT in our DFT code, in r²SCAN, PBEsol, LAK (the meta-GGA of Lebeda, Aschebrock and Kümmel) and PBEsol+SOC (with spin–orbit coupling), all on one structure. The junction's potential comes from a slab of 63 atoms, with about 15 Å or more of each crystal, k-points that span 38 Å or more, a Gaussian smearing of 0.1 eV and no search for lower electronic states. Each crystal's potential comes from a bulk run of its own. The plane waves fade out smoothly around 570 eV in r²SCAN, 480 eV in PBEsol, 570 eV in LAK and 480 eV in PBEsol+SOC. The conductance per area, G, is averaged over the electrons' energies at 300 K, with the atoms at rest, and is summed over 1,161 inequivalent k-points in r²SCAN, which the program refined. With G₁ and G₂ the perfect crystals' ballistic conductances, the specific resistance is 1/G − (1/G₁ + 1/G₂)/2, a formula that takes the arriving electrons' directions to be randomised. 1 fΩ m² is 10⁻¹⁵ Ω m². Those sizes and methods are of the cell with 5.52 guests per nm². The clean boundary has the same cutoffs, in its own repeat.", "structure_found_by": "The clean boundary is flat, ordered and at 0 K. 2,336 trials on interatomic potentials, ranked by the learned potential PET-MAD, proposed its forms. r²SCAN relaxed the best in a periodic bicrystal, whose boundaries are about 13 Å apart, and this is the lowest that ended soundly, or the simplest that ties with it. It was then set between two perfect crystals at r²SCAN's lattice, which were held at the offset of that bicrystal's grains, and r²SCAN relaxed the 19 Å between them again, in a slab with about 7 Å or more of each. At 1.38 guests per nm², a learned potential proposed the guest's sites, r²SCAN relaxed 8 of them, and the lowest sound one was taken. Each denser cell starts from that site in a smaller repeat, with no new search, so it needn't be the lowest form at its coverage, and whether it would form wasn't calculated. Every cell was relaxed as a bicrystal with guests at one of its two boundaries, whose grains could part and slide, and then between perfect crystals as the clean one was. The guests are an ordered array, and not a random one. The dilute guest had no moment over 0.1 μB, so no cell has spin.", "tests": "On 15 ordered grain boundaries in 11 conductors, 25 Å of each crystal in the slab changed the resistance by at most 0.5%. Relaxing a region about 10 Å thicker around each of those boundaries changed its resistance by at most 2%. As a second code, SIESTA with TBtrans repeated 200 of our smaller ordered boundaries in PBEsol, on the same structures and by the same formula. Of those, 95 had a guest, and 183 were drawn at random. It gave no result on 2 more. Our DFT code's whole resistance differed from SIESTA's by a median 1.3%, and by at most 20%. In seven null tests, in which the guest was the host's own atom in a shaken supercell, the resistance came within 1.5% of the clean boundary's, and our margin for a real change is twice that. Without the refined run, what the guests add in the main method moved by a median 0.2% of the clean boundary's resistance, and by at most 3%, in 51 cells of 19 cases. A null test at copper's coherent twin was then 3.6% off, so without that run the margin is 7% at a boundary that reflects under a tenth.", "lab_check": "We found no usable measurement of what a known amount of an impurity adds to a boundary's resistance. On elemental metals' clean boundaries this method missed its lab check, as in earlier studies, since real polycrystals resisted up to several times as much.", "the_dilute_site": {"about": "In r²SCAN, PBEsol and RPBE, on r²SCAN's structures, scaled to each method's lattice, at a fixed length and at 0 K. A negative energy favours the boundary over the guest's lowest site in the bulk. In 20 tests, twice the area moved such an energy by about 0.04 eV on average (3 to 6% of the mean size), and by 0.2 eV at most. The lab check above isn't of these energies.", "sort": "an added atom", "distance_from_the_boundary's_plane_A": 0.41, "segregation_energy_eV": {"r²SCAN": -0.71, "PBEsol": -0.63, "RPBE": -0.62}}, "by_coverage": [{"guests_per_nm2": 1.38, "guests'_spacing_along_their_rows_and_between_those_A": [8.6, 8.4], "doubts": ["Some of these results are doubtful; see the notes after them."], "results": {"r²SCAN": {"specific_resistance_fOhm_m2": 0.561, "conductance_per_fOhm_m2": 0.9408, "perfect_crystal's_ballistic_conductance_per_fOhm_m2": 1.99, "percent_of_channels_reflected": 52.8, "program's_estimate_of_the_k_sum's_error_in_the_conductance_percent": 0.9}, "PBEsol": {"specific_resistance_fOhm_m2": 0.549, "conductance_per_fOhm_m2": 0.956, "perfect_crystal's_ballistic_conductance_per_fOhm_m2": 2.01, "percent_of_channels_reflected": 52.5, "program's_estimate_of_the_k_sum's_error_in_the_conductance_percent": 0.9}, "LAK": {"specific_resistance_fOhm_m2": 0.589, "conductance_per_fOhm_m2": 0.9103, "perfect_crystal's_ballistic_conductance_per_fOhm_m2": 1.96, "percent_of_channels_reflected": 53.6, "program's_estimate_of_the_k_sum's_error_in_the_conductance_percent": 0.9}, "PBEsol+SOC": {"specific_resistance_fOhm_m2": 0.591, "conductance_per_fOhm_m2": 0.8949, "perfect_crystal's_ballistic_conductance_per_fOhm_m2": 1.9, "percent_of_channels_reflected": 52.9, "program's_estimate_of_the_k_sum's_error_in_the_conductance_percent": 1.0}}, "clean_boundary's_specific_resistance_fOhm_m2": {"r²SCAN": 0.575, "PBEsol": 0.563, "LAK": 0.603, "PBEsol+SOC": 0.602}, "added_resistance_fOhm_m2": {"r²SCAN": -0.013, "PBEsol": -0.014, "LAK": -0.015, "PBEsol+SOC": -0.01}, "added_as_percent_of_the_clean": {"r²SCAN": -2, "PBEsol": -2, "LAK": -2, "PBEsol+SOC": -2}, "agreement": "The change is within our margin of 3% in every method.", "in_r²SCAN": {"guest's_neighbours_within_1.25_times_its_shortest_bonds_A": {"Ir": [1.76, 1.83, 1.89]}, "widening_over_the_clean_boundary_A": 0.03, "grains'_slide_from_the_start_A": 0.01, "largest_change_in_a_distance_under_3.5_A_from_the_start_A": 0.01, "guest's_Bader_charge_e": -0.09}, "notes_on_the_results": {"doubts": ["In r²SCAN and PBEsol and LAK and PBEsol+SOC this cell or the clean one lacks the second, refined self-consistent run, so their difference is less sure."]}}, {"guests_per_nm2": 2.76, "guests'_spacing_along_their_rows_and_between_those_A": [5.4, 6.7], "doubts": ["Some of these results are doubtful; see the notes after them."], "results": {"r²SCAN": {"specific_resistance_fOhm_m2": 0.544, "conductance_per_fOhm_m2": 0.9574, "perfect_crystal's_ballistic_conductance_per_fOhm_m2": 2.0, "percent_of_channels_reflected": 52.1, "program's_estimate_of_the_k_sum's_error_in_the_conductance_percent": 0.8}, "PBEsol": {"specific_resistance_fOhm_m2": 0.532, "conductance_per_fOhm_m2": 0.9718, "perfect_crystal's_ballistic_conductance_per_fOhm_m2": 2.01, "percent_of_channels_reflected": 51.7, "program's_estimate_of_the_k_sum's_error_in_the_conductance_percent": 0.8}, "LAK": {"specific_resistance_fOhm_m2": 0.569, "conductance_per_fOhm_m2": 0.9283, "perfect_crystal's_ballistic_conductance_per_fOhm_m2": 1.97, "percent_of_channels_reflected": 52.8, "program's_estimate_of_the_k_sum's_error_in_the_conductance_percent": 0.8}, "PBEsol+SOC": {"specific_resistance_fOhm_m2": 0.575, "conductance_per_fOhm_m2": 0.9078, "perfect_crystal's_ballistic_conductance_per_fOhm_m2": 1.9, "percent_of_channels_reflected": 52.2, "program's_estimate_of_the_k_sum's_error_in_the_conductance_percent": 0.9}}, "clean_boundary's_specific_resistance_fOhm_m2": {"r²SCAN": 0.575, "PBEsol": 0.563, "LAK": 0.603, "PBEsol+SOC": 0.602}, "added_resistance_fOhm_m2": {"r²SCAN": -0.031, "PBEsol": -0.031, "LAK": -0.034, "PBEsol+SOC": -0.026}, "added_as_percent_of_the_clean": {"r²SCAN": -5, "PBEsol": -5, "LAK": -6, "PBEsol+SOC": -4}, "agreement": "All 4 methods with a value have it lower the resistance, by 4% to 6%.", "in_r²SCAN": {"guest's_neighbours_within_1.25_times_its_shortest_bonds_A": {"Ir": [1.76, 1.84, 1.89]}, "widening_over_the_clean_boundary_A": 0.05, "grains'_slide_from_the_start_A": 0.03, "largest_change_in_a_distance_under_3.5_A_from_the_start_A": 0.06, "guest's_Bader_charge_e": -0.09}, "notes_on_the_results": {"doubts": ["In r²SCAN and PBEsol and LAK and PBEsol+SOC this cell or the clean one lacks the second, refined self-consistent run, so their difference is less sure.", "An atom moved by 0.3 Å in the last relaxation, so this form differs from the bicrystal's."]}}, {"guests_per_nm2": 5.52, "guests'_spacing_along_their_rows_and_between_those_A": [2.7, 6.7], "doubts": ["Some of these results are doubtful; see the notes after them."], "results": {"r²SCAN": {"specific_resistance_fOhm_m2": 0.523, "conductance_per_fOhm_m2": 0.9776, "perfect_crystal's_ballistic_conductance_per_fOhm_m2": 2.0, "percent_of_channels_reflected": 51.1, "program's_estimate_of_the_k_sum's_error_in_the_conductance_percent": 0.7}, "PBEsol": {"specific_resistance_fOhm_m2": 0.508, "conductance_per_fOhm_m2": 0.9945, "perfect_crystal's_ballistic_conductance_per_fOhm_m2": 2.01, "percent_of_channels_reflected": 50.6, "program's_estimate_of_the_k_sum's_error_in_the_conductance_percent": 0.8}, "LAK": {"specific_resistance_fOhm_m2": 0.549, "conductance_per_fOhm_m2": 0.9454, "perfect_crystal's_ballistic_conductance_per_fOhm_m2": 1.97, "percent_of_channels_reflected": 51.9, "program's_estimate_of_the_k_sum's_error_in_the_conductance_percent": 0.8}, "PBEsol+SOC": {"specific_resistance_fOhm_m2": 0.552, "conductance_per_fOhm_m2": 0.9284, "perfect_crystal's_ballistic_conductance_per_fOhm_m2": 1.9, "percent_of_channels_reflected": 51.2, "program's_estimate_of_the_k_sum's_error_in_the_conductance_percent": 0.9}}, "clean_boundary's_specific_resistance_fOhm_m2": {"r²SCAN": 0.575, "PBEsol": 0.563, "LAK": 0.603, "PBEsol+SOC": 0.602}, "added_resistance_fOhm_m2": {"r²SCAN": -0.052, "PBEsol": -0.055, "LAK": -0.054, "PBEsol+SOC": -0.05}, "added_as_percent_of_the_clean": {"r²SCAN": -9, "PBEsol": -10, "LAK": -9, "PBEsol+SOC": -8}, "agreement": "All 4 methods with a value have it lower the resistance, by 8% to 10%.", "in_r²SCAN": {"guest's_neighbours_within_1.25_times_its_shortest_bonds_A": {"Ir": [1.76, 1.84, 1.92]}, "widening_over_the_clean_boundary_A": 0.11, "grains'_slide_from_the_start_A": 0.06, "largest_change_in_a_distance_under_3.5_A_from_the_start_A": 0.2, "guest's_Bader_charge_e": -0.1}, "notes_on_the_results": {"doubts": ["In r²SCAN and PBEsol and LAK and PBEsol+SOC this cell or the clean one lacks the second, refined self-consistent run, so their difference is less sure."]}}], "the_boundary": {"about": "In r²SCAN, for the clean boundary in the periodic bicrystal. A bond joins atoms within 3.28 Å. An atom is disturbed if its neighbours lie, as a root mean square, over a tenth of the shortest bond from their places in either grain.", "lattice_constants_A": [3.845, 3.845, 3.845], "energy_J_m2": 0.97, "excess_volume_A3_per_A2": 0.23, "repeat's_area_A2": 18.1, "the_boundary's_plane_is": "a glide plane", "disturbed_atoms_per_nm2": 33.1, "net_bonds_missing_per_nm2": 22.1, "shortest_distances_A": {"bicrystal": {"Ir–Ir": 2.62}, "bulk": {"Ir–Ir": 2.72}}}, "structure_at_5.52_guests_per_nm2": {"guest's_place_among_the_atoms_between_counted_from_0": 12, "repeat_in_the_plane_A": [[2.7188, 0.0, 0.0], [0.0, 6.6597, 0.0]], "lower_crystal": {"fills_the_heights_below_A": 3.255, "vectors_A": [[-2.7188, 0.0, 0.0], [0.0, -6.6597, 0.0], [1.3594, -2.2199, 0.7849]], "atoms_A": [["Ir", 2.03, 3.889, 6.787]]}, "atoms_between_A": [["Ir", 2.03, 6.105, 3.663], ["Ir", 0.67, 3.885, 4.423], ["Ir", 2.03, 1.665, 5.211], ["Ir", 0.67, 6.108, 6.026], ["Ir", 2.03, 3.881, 6.775], ["Ir", 0.671, 1.664, 7.57], ["Ir", 2.03, 6.115, 8.38], ["Ir", 0.671, 3.889, 9.098], ["Ir", 2.03, 1.665, 9.943], ["Ir", 0.671, 6.121, 10.773], ["Ir", 2.03, 3.915, 11.399], ["Ir", 0.671, 1.676, 12.259], ["H", 0.663, 3.301, 13.275], ["Ir", 0.67, 5.135, 13.366], ["Ir", 2.03, 0.606, 14.241], ["Ir", 0.67, 2.811, 14.967], ["Ir", 2.03, 5.058, 15.723], ["Ir", 0.671, 0.619, 16.569], ["Ir", 2.03, 2.846, 17.324], ["Ir", 0.671, 5.051, 18.1], ["Ir", 2.03, 0.603, 18.902], ["Ir", 0.671, 2.83, 19.665], ["Ir", 2.03, 5.049, 20.464], ["Ir", 0.671, 0.611, 21.253], ["Ir", 2.03, 2.832, 22.022]], "upper_crystal": {"fills_the_heights_above_A": 22.425, "vectors_A": [[2.7188, 0.0, 0.0], [0.0, 6.6597, 0.0], [-1.3594, 2.2199, 0.7849]], "atoms_A": [["Ir", 2.03, 0.615, 18.893]]}}, "run_times": ["r²SCAN relaxation between two leads, in our DFT code, 2 runs (42 to 43 atoms): 56 to 192 s each on 16 vCPUs (AMD EPYC, Intel Xeon 6975P-C).", "r²SCAN relaxation of a bicrystal and its third vector, in our DFT code, 2 runs (128 to 129 atoms): 101 to 270 s each on 32 vCPUs (AMD EPYC 9755).", "r²SCAN relaxation between two leads, in our DFT code, 2 runs (85 to 169 atoms): 670 to 1,097 s each on 32 vCPUs (Intel Xeon).", "r²SCAN transmission in our DFT code (249 atoms): 425 s on one H100.", "PBEsol transmission in our DFT code (249 atoms): 324 s on one H100.", "LAK transmission in our DFT code (249 atoms): 424 s on one H100.", "transmission in our DFT code, with no result as it ran out of memory: 154 s on one H100.", "PBEsol+SOC transmission in our DFT code, in which at least one calculation stopped for want of memory: 3 s on 32 vCPUs (Intel Xeon).", "PBEsol+SOC transmission in our DFT code, 2 runs (125 to 249 atoms): 476 to 3,981 s each on one H100.", "r²SCAN transmission in our DFT code, 2 runs (62 to 63 atoms): 892 to 3,013 s each on 16 vCPUs (AMD EPYC 9755, Intel Xeon Platinum 8488C).", "PBEsol transmission in our DFT code, 2 runs (62 to 63 atoms): 589 to 3,079 s each on 16 vCPUs (Intel Xeon 6975P-C, Intel Xeon Platinum 8259CL).", "LAK transmission in our DFT code, 2 runs (62 to 63 atoms): 877 to 3,001 s each on 16 vCPUs (Intel Xeon, Intel Xeon Platinum 8488C).", "PBEsol+SOC transmission in our DFT code, 2 runs (62 to 63 atoms): 1,089 to 2,183 s each on 32 vCPUs (AMD EPYC).", "r²SCAN relaxation of a bicrystal and its third vector, in our DFT code, 4 runs (32 to 65 atoms): 42 to 217 s each on 16 vCPUs (Intel Xeon 6975P-C, Intel Xeon Platinum 8488C).", "r²SCAN transmission in our DFT code (125 atoms): 2,460 s on 32 vCPUs (Intel Xeon).", "PBEsol transmission in our DFT code (125 atoms): 2,408 s on 32 vCPUs (Intel Xeon).", "LAK transmission in our DFT code (125 atoms): 2,964 s on 32 vCPUs (AMD EPYC 9755)."]}